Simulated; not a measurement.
{"formula": "Sr3PdCu", "space_group": "P2_1/m", "property": "orbital make-up of the electronic states", "method": {"name": "r²SCAN, with Löwdin's projections of the states", "program": "our DFT code", "known_error": "In our tests on 61 crystals, our DFT code and VASP agreed within 0.05 eV on a centre and 1 point on a share nine times in ten, but another choice of orbitals often changes a share by 10 to 60% of itself, and typically moves a centre by 0.1 eV, or by 0.3 for an early metal's d and 0.7 for a metal's p."}, "notes": ["Our DFT code projects the states on free atoms' orbitals, made orthogonal by Löwdin's method, and our own script averages over energy, so counts and shares are approximate.", "A shell's centre is the mean energy of the middle 80% of its filled states, over all its element's atoms, and its marks are the means around their 10% and 90% points. Its count includes its share of the bonds, so a formally empty shell has one too.", "Energies are from the Fermi level, and states are counted down to −12 eV. A shell may have gaps between its marks, so its centre is a mean and needn't be a level. Weight in a distant band can pull a mark far out, and the centre too.", "Densities of states are of both spins, and are converged to about 5%, except beside narrow peaks and in dips. Those at the Fermi level are averaged over about 0.1 eV, so beside a steep edge they take in its tail.", "The rest of the states lies in shells that aren't named, such as most elements' outer s, or in no orbital, as between the atoms. Most metals' empty p shells aren't projected on, so their neighbours' counts and shares take in part of that weight.", "The empty d shell of Sr is projected on for the shares, and not for the counts.", "The d shell of Sr is wide enough to take in part of the neighbours' states, so its weight at the Fermi level can be too high."], "values": {"filled_shells": {"Pd 4d": {"electrons_per_atom": 9.7, "centre_eV": -2.87, "lower_mark_eV": -3.4, "upper_mark_eV": -2.3}, "Cu 3d": {"electrons_per_atom": 9.9, "centre_eV": -2.79, "lower_mark_eV": -3.3, "upper_mark_eV": -2.3}}, "states_at_the_fermi_level_per_eV_per_atom": 0.59, "mean_states_per_eV_per_atom_in_ranges_from_the_fermi_level": {"−1.5 to 0 eV": 0.43, "−0.3 to 0 eV": 0.48, "0 to 0.3 eV": 0.71, "0 to 1.5 eV": 0.89}, "shares_at_the_fermi_level_percent": {"Sr 4d": 63, "Pd 4d": 3, "Cu 3d": 2, "the rest": 32}, "states_at_the_fermi_level_per_eV_per_atom_of_its_element": {"Sr 4d": 0.62, "Pd 4d": 0.092, "Cu 3d": 0.053}}, "structure": {"cell": {"a": 7.345, "b": 4.217, "c": 11.051, "beta": 103.15}, "sites": [["Sr", "2e", 0.2277, 0.25, 0.0699], ["Sr", "2e", 0.2609, 0.25, 0.4331], ["Sr", "2e", 0.7556, 0.25, 0.2466], ["Pd", "2e", 0.9296, 0.25, 0.7791], ["Cu", "2e", 0.5691, 0.25, 0.7186]], "relaxed_in": "r²SCAN", "starting_structure": "a calculated one from the Alexandria database"}, "ground_state": {"method": "r²SCAN", "program": "our DFT code", "energy_above_hull_meV_per_atom": 57, "magnetic_order": "none"}, "notes_on_the_results": {"notes": ["Within 1.5 eV of the Fermi level the density of states, per eV and atom and averaged over about 0.1 eV, is highest (1.18) at +1.40 eV. Within 1.5 eV of the Fermi level it is lowest (0.30) at −0.40 eV."]}, "run_times": {"this_property": ["Our DFT code, r²SCAN single point with density of states, 2 runs (10 atoms, 180 k-points, 864-point k-mesh for the density of states): 47 to 48 s each on 16 vCPUs (AMD EPYC).", "Of these, the runs added for the analysis of the shells (methods run: r²SCAN) used 13 vCPU-minutes.", "Of these, the runs added for the analysis of the Fermi level (methods run: r²SCAN) used 13 vCPU-minutes.", "A calculation may also rest on runs that weren't added for it."]}}